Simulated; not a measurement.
{"property": "how strain changes a hop's barrier", "host": "rhombohedral LaAlO3", "formula": "LaAlO3", "defect": "an interstitial Mn", "symbol": "Mn_i", "method": "Plane-wave PAW DFT, in a supercell of 160 sites with one k-point away from Γ, Gaussian smearing of 0.01 eV and no symmetry, at 0 K and without vibrations, dispersion or spin–orbit coupling. The starts are the lowest form and the highest saddle of the lowest path for long-range travel that a search with elastic bands had found in r²SCAN, without strain and with an older build. r²SCAN relaxed the atoms to 0.005 eV/Å without strain, and to 0.01 at each strain of the series. The saddle, to twice those forces, came from a minimum-mode search that tested its curvature and order once but not its ends, and was mostly followed by relaxations across that mode and our own Newton steps along it. HSE06 and PBEsol each moved the atoms again, without strain. Each method has its own lattice and elastic constants, and its cutoff's middle is 570 eV in r²SCAN, 510 eV in HSE06 and 510 eV in PBEsol. Each relaxed cell was searched for lower electronic states, with an open shell's net spin held. A strained one starts from the unstrained structure and magnetic order, so another form may come lower under strain. Dipoles come from the stress less the perfect supercell's, averaged over the defect's own symmetry. Charged formation energies have Kumagai and Oba's correction, with r²SCAN's static permittivity and its slope in the strain. Their dipoles take the band edge's own slope, in place of the program's estimated offset. A barrier is a plain difference of energies.", "known_error": "This kind missed its check against measurements. The main methods missed five measured migration volumes, all small, by 93% of their mean size on average. Only one was in a host with a gap, germanium, where r²SCAN has the right sign but over twice the size. No saddle's anisotropy was checked. A migration volume can depend on the supercell's size, mostly in oxides and Ge. In r²SCAN a larger supercell changed 13 of 77 migration volumes by over 10% and 0.5 Å³, with a median of 19% among those. Ten of them were among the 32 in oxides, and two among the five in Ge.", "definitions": "Strain and stress are positive in tension. The conventional cell's a lies along x and its b in the plane of x and y, and tensors are listed as xx, yy, zz, yz, xz and xy. The elastic dipole is minus the formation energy's slope in the strain, with the atoms' chemical potentials fixed. The relaxation volume is that energy's slope in the pressure, where 1 Å³ is 6.24 meV/GPa. It's the crystal's change of volume at a fixed number of sites. An atom's listed neighbours are only its nearest, and may leave out bonds that are over about a tenth longer. A charged defect's values depend on where its electrons go, and have the Fermi level tied to the valence band's top unless they name the conduction band. Where a strain splits either edge, dipoles and slopes take its mean. The barrier is the saddle's energy over the lowest form's, which needn't lie beside it, and leaves out the defect's formation. The migration dipole is the saddle's less the mean over the lowest form's orientations, and a positive migration volume means that pressure raises the barrier. Under biaxial strain the crystal is a film on the named plane with a free face, and under uniaxial stress a bar along the named direction with free sides, both by linear elasticity. Slopes are for the printed orientation under each equivalent plane or direction. The series takes at each sign the one that lowers the energy most, as if the defect could turn, and does so for the form and the saddle separately, so it gives the easiest copy of this hop, which needn't be enough for long-range travel. The barrier's slopes hold only while a strain splits the lowest form's orientations by less than kT.", "notes": ["This host's stress is far from linear in a strain of 1%, so its elastic constants, and the volumes and slopes that rest on them, are rough.", "Another path's top lay within 0.15 eV of this saddle, and could come lower under strain.", "This charge needn't be the stable one at a given Fermi level.", "All the methods share a supercell and k-point that needn't have the host's symmetry. Where an unpaired electron has nearly equal orbitals to choose from, that can pick one or turn the dipole.", "The series has no value for the lowest form at a biaxial strain of -2%, a biaxial strain of -1% and a uniaxial strain of -1%, since the whole supercell distorted, so the strained host may not be stable around it.", "The series has no value for the saddle at a biaxial strain of -2%, since the whole supercell distorted, so the strained host may not be stable around it."], "host_crystal": {"space_group": "R-3c", "a_b_c_Å": {"r²SCAN": [5.369, 5.369, 13.111], "HSE06": [5.359, 5.359, 13.07], "PBEsol": [5.354, 5.354, 13.05]}, "volume_per_atom_Å3": {"r²SCAN": 10.91, "HSE06": 10.83, "PBEsol": 10.8}, "bulk_modulus_GPa": {"r²SCAN": 200, "HSE06": 200, "PBEsol": 195}, "elastic_constants_in_r²SCAN_GPa": {"C11": 335, "C12": 164, "C13": 95, "C14": 47, "C24": -47, "C33": 427, "C44": 114, "C56": 47, "C66": 86}, "band_gap_eV": {"r²SCAN": 4.39, "HSE06": 5.46, "PBEsol": 3.94}, "gap_under_pressure_meV_per_GPa": {"r²SCAN": -5.9, "HSE06": -9.1, "PBEsol": -7.3}}, "lowest_form": {"charge": 2, "net_spin_μB": 3, "structure_in_r²SCAN": {"point_group_within_0.04_Å": "-1", "in_words": "One Mn lies between the sites, with 4 O at 1.86 Å, 2 La at 2.49 Å and 4 Al at 2.73 to 2.74 Å. The host's other largest moves are La by 0.60 Å and La by 0.60 Å. The largest moments, in μB, are 2.55 on Mn.", "nearest_atoms_Å": ["Mn 0.00 0.00 0.00", "O 1.40 0.71 -1.00", "O 0.09 1.46 1.14", "O -1.40 -0.71 1.00", "O -0.09 -1.46 -1.14", "La -1.75 1.04 -1.43", "La 1.75 -1.04 1.43", "Al -1.37 -2.37 0.00", "Al 1.37 -0.79 -2.23", "Al -1.37 0.79 2.23", "Al 1.37 2.37 0.00"]}, "Bader_charges_and_volumes_in_r²SCAN": "Mn +1.26 e and 7.8 Å³; the perfect host's Al +2.60 e and 3.0 Å³; the perfect host's La +2.14 e and 16.6 Å³; the perfect host's O -1.58 e and 11.6 Å³", "elastic_dipole_eV": {"r²SCAN": [23.0, 19.1, 26.5, -4.7, 8.8, -2.9], "HSE06": [22.3, 19.4, 28.0, -5.0, 9.4, -2.0], "PBEsol": [19.7, 18.8, 27.3, -3.9, 7.6, -0.5]}, "relaxation_volume_Å3": {"r²SCAN": 18.2, "HSE06": 18.5, "PBEsol": 17.9}, "relaxation_volume_with_the_Fermi_level_at_the_conduction_band_Å3": {"r²SCAN": 16.3, "HSE06": 15.6, "PBEsol": 15.5}}, "saddle": {"charge": 2, "net_spin_μB": 3, "structure_in_r²SCAN": {"point_group_within_0.04_Å": "1", "in_words": "One Mn lies between the sites, with 4 O at 1.83 to 2.00 Å, 1 La at 2.21 Å and 2 Al at 2.41 to 2.54 Å. The host's other largest moves are La by 0.70 Å, O by 0.45 Å, O by 0.35 Å and O by 0.33 Å. The largest moments, in μB, are 2.43 on Mn, 0.10 on O and 0.10 on La.", "nearest_atoms_Å": ["Mn 0.00 0.00 0.00", "O -1.76 -0.08 0.50", "O 0.10 1.89 0.13", "O 0.12 -1.92 0.26", "O -0.02 -0.58 -1.91", "La 2.17 -0.09 0.41", "Al -1.39 -1.75 -0.91", "Al -1.34 1.58 1.48", "O 4.35 -0.08 0.36"]}, "Bader_charges_and_volumes_in_r²SCAN": "Mn +1.24 e and 7.9 Å³", "elastic_dipole_eV": {"r²SCAN": [42.9, 14.4, 22.4, 1.4, 3.8, -2.2], "HSE06": [45.0, 10.1, 23.0, 0.3, 4.4, -1.5], "PBEsol": [38.6, 13.0, 22.1, 1.0, 4.4, -2.4]}, "relaxation_volume_Å3": {"r²SCAN": 21.3, "HSE06": 20.9, "PBEsol": 20.2}, "relaxation_volume_with_the_Fermi_level_at_the_conduction_band_Å3": {"r²SCAN": 19.4, "HSE06": 18.0, "PBEsol": 17.9}}, "hop": {"largest_moves_between_its_ends": "Mn by (-0.1, -0.8, 1.1) Å", "barrier_eV": {"r²SCAN": 2.59, "HSE06": 2.49, "PBEsol": 2.24}, "migration_dipole_eV": {"r²SCAN": [21.9, -6.6, -4.1, 1.4, 3.8, -2.2], "HSE06": [24.2, -10.7, -5.0, 0.3, 4.4, -1.5], "PBEsol": [19.4, -6.2, -5.1, 1.0, 4.4, -2.4]}, "migration_volume_Å3": {"r²SCAN": 3.2, "HSE06": 2.4, "PBEsol": 2.4}, "slopes_of_the_barrier": {"meV_per_%_of_biaxial_strain": {"(0 0 1)": {"r²SCAN": -171, "HSE06": -158, "PBEsol": -157}}, "meV_per_%_of_strain_under_uniaxial_stress": {"[1 0 0]": {"r²SCAN": -251, "HSE06": -304, "PBEsol": -234}, "[1 1 0]": {"r²SCAN": 118, "HSE06": 145, "PBEsol": 159}, "[0 1 0]": {"r²SCAN": 18, "HSE06": 56, "PBEsol": 15}}}, "classical_rates_with_an_assumed_prefactor_of_1e13_per_s": {"at_400_°C": {"log10_of_hops_per_s": {"r²SCAN": -6.4, "HSE06": -5.6, "PBEsol": -3.8}, "factor_at_1_GPa_of_pressure": {"r²SCAN": 0.71, "HSE06": 0.77, "PBEsol": 0.77}, "range_of_the_methods_in_decades": 2.6}}}, "agreement_of_the_methods": "Each of the defect's volumes and slopes has 3 methods. Of the 9 that aren't close to zero, they agree on every sign, and their range is a median 8% of the largest size.", "series_in_r²SCAN": {"hydrostatic_pressure": {"volume_change_%": [-1.5, 0.0, 1.5], "pressure_GPa": [3.11, 0.0, -2.89], "lowest_form": {"mean_distance_from_Mn_to_its_4_nearest_O_Å": [1.856, 1.861, 1.866]}, "saddle": {"mean_distance_from_Mn_to_its_4_nearest_O_Å": [1.913, 1.914, 1.918]}, "barrier_eV": [2.647, 2.588, 2.529]}, "biaxial_strain_on_(0 0 1)": {"strain_%": [-2.0, -1.0, 0.0, 1.0, 2.0], "stress_GPa": [-9.87, -4.75, 0.0, 4.41, 8.51], "volume_change_per_unit_strain": 1.56, "lowest_form": {"mean_distance_from_Mn_to_its_4_nearest_O_Å": [null, null, 1.861, 1.866, 1.871]}, "saddle": {"mean_distance_from_Mn_to_its_4_nearest_O_Å": [null, 1.923, 1.914, 1.915, 1.912]}, "barrier_eV": [null, null, 2.588, 2.424, 2.27]}, "uniaxial_stress_along_[1 0 0]_unless_another_is_named": {"strain_%": [-1.0, 0.0, 1.0], "stress_GPa": [-2.92, 0.0, 3.09], "volume_change_per_unit_strain": 0.35, "lowest_form": {"mean_distance_from_Mn_to_its_4_nearest_O_Å": [null, 1.861, 1.861]}, "saddle": {"direction": ["[1 1 0]", null, "[1 0 0]"], "mean_distance_from_Mn_to_its_4_nearest_O_Å": [1.916, 1.914, 1.911]}, "barrier_eV": [null, 2.588, 2.42]}}, "run_times": ["r²SCAN relaxation and search for lower states of the perfect supercell, in the DFT code (160 atoms): 339 s on 8 vCPUs (AMD EPYC).", "r²SCAN relaxation and search for lower states, in the DFT code (161 atoms): 439 s on 8 vCPUs (AMD EPYC 9755).", "r²SCAN relaxations and searches for lower states under strain of the perfect supercell, in the DFT code, 4 runs (160 atoms): 477 to 950 s each on 8 vCPUs (AMD EPYC).", "r²SCAN relaxations and searches for lower states under strain, in the DFT code (161 atoms): 3,489 s on 8 vCPUs (AMD EPYC 9755).", "r²SCAN saddle search and search for lower states, in the DFT code (161 atoms): 3,026 s on 8 vCPUs (AMD EPYC 9755).", "r²SCAN saddle searches and searches for lower states under strain, in the DFT code (161 atoms): 9,908 s on 8 vCPUs (AMD EPYC 9755).", "HSE06 relaxation and search for lower states of the perfect supercell, in the DFT code (160 atoms): 37 s on one H200.", "HSE06 relaxation and search for lower states, in the DFT code (161 atoms): 41 s on one H100.", "HSE06 saddle search and search for lower states, in the DFT code (161 atoms): 102 s on one H100.", "PBEsol relaxation and search for lower states of the perfect supercell, in the DFT code (160 atoms): 165 s on 8 vCPUs (AMD EPYC).", "PBEsol relaxation and search for lower states, in the DFT code (161 atoms): 292 s on 8 vCPUs (AMD EPYC 9755).", "PBEsol saddle search and search for lower states, in the DFT code (161 atoms): 2,245 s on 8 vCPUs (AMD EPYC 9755)."]}